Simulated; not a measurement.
{"formula": "MnHfV2O6", "space_group": "P1", "property": "relaxed structure and formation energy", "method": {"name": "r²SCAN+U (U = 1.7 eV on Mn and 1 eV on V)", "program": "dft", "known_error": "On oxides and halides with a U in our tests, it missed measured formation enthalpies by 0.03 eV per atom and volumes by 1% on average. Its competing phases and elements may have used any of our builds. Put on one zero, their energies agreed within 0.13 meV per atom in nine of ten, but about one magnetic run in fifty ended in another state."}, "notes": ["A learned potential took the relaxation's first steps, and DFT finished it. No distortion of lower symmetry was looked for, except any that an order of spins or orbitals brings, so the crystal may be unstable against one.", "The values with spin–orbit coupling rest on a further run, with no atom moved and the spins started along c. All the others leave it out.", "The hull is built from a list of measured and predicted phases of these elements, in the same method. Most of those were relaxed by a learned potential and then loosely by DFT, which in a few left the potential's cell as it was.", "The energies of the metals with a U, and of O₂, F₂ and Cl₂, each have a shift that is fitted to measured formation enthalpies.", "A label such as V1 counts that element's sites, in the structure's order.", "The formation energy is relative to Mn's fitted energy, hcp Hf, V's fitted energy and O₂'s fitted energy.", "Our list of phases has no other structure of this formula, so none was compared.", "In our tests on oxides, the gap in r²SCAN with a U missed measured ones by 0.5 eV on average, and was about as often too wide as too narrow.", "r²SCAN+U can choose the wrong magnetic order, or give one to a crystal that really has none."], "caution": "Some of these results are doubtful; see the notes after them.", "structure": {"cell": {"a": 5.21, "b": 5.227, "c": 5.527, "alpha": 89.37, "beta": 117.92, "gamma": 119.78}, "sites": [["Mn", "1a", 0, 0, 0], ["Hf", "1a", 0.9949, 0.4933, 0.4792], ["V", "1a", 0.5768, 0.2874, 0.859], ["V", "1a", 0.5778, 0.7906, 0.3597], ["O", "1a", 0.0712, 0.4104, 0.1486], ["O", "1a", 0.0904, 0.18, 0.646], ["O", "1a", 0.4666, 0.8913, 0.6401], ["O", "1a", 0.495, 0.0734, 0.1541], ["O", "1a", 0.7406, 0.6648, 0.1589], ["O", "1a", 0.742, 0.5577, 0.6405]], "relaxed_in": "r²SCAN+U (U = 1.7 eV on Mn and 1 eV on V)", "before_relaxation": {"source": "a calculated one from the Alexandria database", "space_group": "P1", "cell": {"a": 5.284, "b": 5.289, "c": 5.609, "alpha": 90.18, "beta": 117.51, "gamma": 119.58}, "sites": [["Mn", "1a", 0, 0, 0], ["Hf", "1a", 0.9893, 0.4928, 0.4778], ["V", "1a", 0.5719, 0.2874, 0.8574], ["V", "1a", 0.575, 0.7916, 0.3616], ["O", "1a", 0.0661, 0.4097, 0.1518], ["O", "1a", 0.0859, 0.188, 0.6481], ["O", "1a", 0.46, 0.892, 0.6421], ["O", "1a", 0.4946, 0.0795, 0.1599], ["O", "1a", 0.7438, 0.6659, 0.1611], ["O", "1a", 0.7454, 0.5653, 0.6418]]}}, "values": {"formation_energy_eV_per_atom": -2.783, "energy_above_hull_meV_per_atom": 80, "band_gap_eV": 1.13, "gap_is_direct": false, "least_direct_gap_eV": 1.18, "density_g_per_cm3": 6.48, "volume_Å3_per_atom": 11.05, "magnetic_order": "ferrimagnetic", "kind_of_order_is_decided_in_this_method": true, "net_moment_μB_per_formula_unit": 1.0, "formation_energy_with_spin_orbit_eV_per_atom": -2.782, "band_gap_with_spin_orbit_eV": 1.13, "dimensions_of_bonding": 3, "is_polar": true, "nearest_neighbours_Å": {"V–O": 1.95, "Hf–O": 2.02, "Mn–O": 2.09}, "neighbours": {"Mn": "6 O at 2.09 to 2.37 Å [MnO₆ octahedron, uneven bonds, angles 72 to 109°]", "Hf": "6 O at 2.02 to 2.20 Å [HfO₆ octahedron, angles 75 to 108°]", "V1 and V2": "6 O at 1.95 to 2.12 Å [VO₆ octahedron, angles 80 to 99°]", "O1, O2, O3, O4 and O5": "2 V at 1.95 to 2.12 Å, 1 Mn at 2.09 to 2.31 Å and 1 Hf at 2.02 to 2.20 Å", "O6": "2 V at 1.98 and 2.09 Å, 1 Hf at 2.05 Å and 1 Mn at 2.37 Å"}, "shortest_distances_of_other_pairs_Å": {"Hf–V": 2.9, "Mn–V": 2.99, "Mn–Hf": 3.72, "V–V": 3.77}, "lowest_mixture_of_other_formulas": [{"formula": "MnV2O4", "space_group": "I4_1/a", "share_of_atoms": 0.7, "formation_energy_eV_per_atom": -2.418, "structure_is_from": "the Materials Project"}, {"formula": "HfO2", "space_group": "P2_1/c", "share_of_atoms": 0.3, "formation_energy_eV_per_atom": -3.9, "structure_is_from": "the Materials Project"}], "energy_above_that_mixture_meV_per_atom": 80}, "notes_on_the_results": {"notes": ["Through its 6 O, Mn shares a face with 1 V, edges with 3 V, and corners with 6 Hf and 3 V. Through its 6 O, Hf shares a face with 1 V, edges with 3 V, and corners with 6 Mn and 3 V. Through its 6 O, V1 shares a face with 1 Hf, edges with 3 Mn, and corners with 3 Hf and 6 V (V–O–V 136 to 141°). Through its 6 O, V2 shares a face with 1 Mn, edges with 3 Hf, and corners with 3 Mn and 6 V (V–O–V 136 to 141°).", "Occupations of the d shells' natural orbitals, out of 1 for each spin, with U = 1.7 eV on Mn and 1 eV on V: Mn, majority 1.00 × 2, 0.99 × 3 and minority 0.09 × 2, 0.04, 0.03 × 2; V1, majority 0.98, 0.97, 0.28, 0.22, 0.16 and minority 0.22, 0.19, 0.10, 0.07 × 2; V2, majority 0.97, 0.96, 0.28, 0.22, 0.16 and minority 0.22, 0.20, 0.11, 0.08 × 2.", "The electrons with a U may settle in several states, and this is the lowest that a search found in this cell.", "The band gap is indirect, from a point near k = (−0.17, 0.12, 0.04) to the zone-boundary point k = (0.5, 0, −0.5). Both edges of the gap belong to the minority spin. The least direct gap within one spin lies at a point near k = (−0.21, 0.12, 0.08). Here k is in the reciprocal axes of the conventional cell."]}, "run_times": {"relaxation_and_ground_state": ["The learned potential PET-OMat, first guess at the structure, which DFT may not use (10 atoms): 9 s on 4 vCPUs (Intel Xeon).", "r²SCAN+U single point, 11 runs (10 atoms, spin-polarised): from 12 s (48 k-points, light settings) to 73 s (100 k-points, light settings) on 4 vCPUs, summing to 9.2 min.", "r²SCAN+U single point, 28 runs (20 atoms, 40 k-points, spin-polarised, light settings): 12 to 22 s each on 16 vCPUs (AMD EPYC), summing to 7.7 min.", "r²SCAN+U search for the lowest filling of the orbitals, 2 runs (10 atoms, 3×3×3 k-mesh, spin-polarised, light settings): 26 to 91 s each on 4 vCPUs.", "r²SCAN+U relaxation, 4 runs (10 atoms, spin-polarised): from 31 s (7×7×7 k-mesh, 2 steps) to 47 s (100 k-points, 12 steps) on 16 vCPUs (AMD EPYC), summing to 2.8 min.", "r²SCAN+U single point with band energies, 3 runs (10 atoms, 7×7×7 k-mesh, spin-polarised): from 22 s (bands at 60 k-points) to 30 s (bands at 264 k-points) on 16 vCPUs (AMD EPYC), summing to 74 s.", "r²SCAN+U single point with band energies (10 atoms, 60 k-points, bands at 20 k-points, spin-polarised): 29 s on 4 vCPUs (Intel Xeon).", "r²SCAN+U+SOC single point with band energies (10 atoms, 60 k-points, bands at 20 k-points): 24 s on 16 vCPUs (AMD EPYC).", "Together these used 4.0 vCPU-hours."]}}